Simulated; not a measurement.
{"film": "Cu", "face": "Cu(111)", "precursor": "[Cu(Me-amd)]2", "co_reactants": ["O3", "H2"], "abbreviations": {"HMe-amd": "N,N'-dimethylacetamidine, C4H10N2", "Me-amd": "N,N'-dimethylacetamidinate, C4H9N2"}, "about": "A calculated cycle of thermal atomic layer deposition (ALD), in growth on one face of the film itself, so it says nothing of nucleation on another material. Its values are calculated, and use a measurement only where they say so. The precursor and the process may never have been tried, and volatility wasn't calculated. * marks an adsorbed species, (g) a gas and (s) a solid. Formulas show which atoms are joined, and no multiple bonds.", "caveat": "In rev-vdW-DF2's tests of this slab with Cl, CO and an adatom, a finer k-mesh than the energies' moved an energy of adsorption by up to 0.02 eV (1.4%), a wider cell (where the site was the same) by 0.03 eV (2.2%), and more held layers by 0.04 eV (3.0%), where the percentages are of those energies' mean size.", "series": ["Thermal ALD on Cu(111) with O3 and then H2, in which the metal's precursor changes", "Thermal ALD on Cu(111) from [Cu(Me-amd)]2, in which the co-reactant changes", "Thermal ALD from [Cu(Me-amd)]2 and O3 and then H2, in which the film or its face changes"], "conditions": "[Cu(Me-amd)]2 at 10 Pa for 2 s, then O3 at 100 Pa for 10 s, then H2 at 100 Pa for 10 s, each followed by 5 s in vacuum. Single Cu(Me-amd) units are in equilibrium with larger molecules, which are taken to land as such units with no barrier.", "method": {"slab": "The slab was cut from the crystal at rev-vdW-DF2's lattice (a = 3.608 Å), and is 6.2 Å thick, with its lowest 50% of atoms held.", "dft": "Plane-wave PAW DFT in our DFT code. Each adsorbed fragment and each step was calculated alone on a slab about 11 to 14 Å wide. Learned potentials proposed poses and paths, and rev-vdW-DF2 gave the structures and the adsorbates' harmonic vibrations. r²SCAN+rVV10, optB88-vdW and RPBE are single points on those. optB88-vdW is close kin to rev-vdW-DF2, so their agreement shows little. RPBE has no dispersion, and can leave a molecule unbound on those structures, which acts as a false barrier to its landing, so its kinetics means little for bulky precursors.", "network": "The steps were listed by rule: the loss of each ligand, the scissions of small fragments, chosen transfers of H and of ligands, and the ways to volatile products. A step outside that list may be faster. A metal complex or silane that any of our cycles doses is taken only in the pose in which it lands, even where a step makes it on the face. Some have a form that is lower by 0.2 to about 2 eV, so such a step can be far too slow. A larger ligand breaks down only by the one or two routes that a rough search with the learned potential PET-MAD found easiest, and takes H in one order. That choice matters: for one Ru precursor, adding other cycles' carbon fragments cut the growth 7 to 600 times, and the precursor's own deposition thousands of times.", "rates": "Harmonic transition-state theory, on the adsorbates' own modes less a saddle's lowest, with those under 50 cm⁻¹ raised to that, and ideal gases with their full entropy. There's no tunnelling, and equivalent paths count once. Diffusion and a molecule's landing in its adsorbed state are assumed to have no barrier. An atom joins or leaves a solid, with no barrier, as a bare adatom. On a flat face a lone one usually lies well above the solid, so the last ligand may leave more easily at a real step or island. A metal atom can also do so with one of the face's O, as at a kink, and in a further run with one halogen. Either can give etching, which may or may not be real. Where DFT's layers of a compound film's own elements, or of Al or Zn, gather into islands, atoms also pass straight between those and the solids, which can speed etching as well as growth, though a step's values are a lone adatom's. Other atoms first have to leave theirs.", "simulation": "Our own mean-field rate equations, with 15 sites a nm² and nothing fitted to measurements, ran from the clean face for up to 100 cycles. Residues can go on building up for thousands, so even a growth that isn't marked as still changing may later fall, or stop. By-products never return, one with a metal, Si or B but no C or H leaves no faster than its vapour pressure in that functional allows (where it isn't also a reactant, and the calculated solids and 100 Pa of O2 can make it up; RPBE's is often many powers of ten above the others', and can give false etching), and the face keeps its structure. In a cycle, residues stay on top and block the face, and a solid that their chemical potentials favour is only noted. The precursor was also run by itself, on the steps that all its cycles on this face share, and once more with its metal's carbides, nitrides, oxides and phosphides free to grow and one atomic layer of the film within reach. Any carbon of its own can also become graphite, with no barrier, in a third such run, and in no other. In those three its own O, and its N except on a nitride, are crowded as its other fragments are. No other solid has a surface of its own, so the model can miss the growth of an oxide that ends a real window. The cycles ended sooner only where they repeated exactly, or were very slow to integrate. Any others are marked as still changing if their deposit varied by over 5% plus 0.005 atoms a nm² in the last 30, unless they swing. A swing's mean can depend on the time steps. Bare foreign adatoms that are under 1e-20 a site name no solid, unless the face also holds islands of them, or bare carbon chains.", "crowding": "A fragment's binding weakens as in DFT's layers of it, or of one with the same two or more atoms other than H, and steeply beyond the densest, which a small cell can make too sharp for a large ligand. Any other, and NH3, is raised by the layer's spreading pressure times its van der Waals footprint, and if it's volatile by at most its binding. Any attraction in DFT's layers is left out, unless single atoms gather into islands. A gas with a calculated vapour pressure counts as volatile above 1e-4 Pa, a sharp switch that can itself start or stop the growth. Only this cycle's own layers lend their curves, so another cycle on this face may crowd the same fragment differently. A molecule that may lie on top of the layer takes almost no room, so one that evaporates slowly can pile up past a layer. A metal complex's saddle is raised as its reactants are, and any other by the mean of its two sides. There are no hydrogen bonds between unlike species, so NH3 and H2O are hindered too much. In 5678 of our rev-vdW-DF2 calculations of a fragment or a saddle in a layer of another, made after this rule was chosen, the mean rise was 0.52 eV, and 0.80 eV by this rule, whose mean error was 0.50 eV (77% of the rises' mean size). 40% of those layers were of O, CO, Cl or F, and 75% on pure metals. A full layer can jam, since a step's products need their whole size in it, which can give a false lack of growth. Growth can be very sensitive to those sizes: making one residue 7% smaller cut one cycle's a hundredfold, and giving fragments that differ only in H their own sizes, in place of one, moved some onsets by over 200 K, in several functionals alike. The model also assumes that H crowds only H, that bare metal atoms crowd only each other, that a co-reactant's own O, N, halogen, Si, B, Al or Zn species crowd only each other (but for O beside a halide or oxide precursor), and that all the rest crowd each other. In DFT's layers those groups do crowd each other. The assumption stands in for a real layer's defects and for reactions on top of it, so the groups' amounts can add up to more than a real face holds. One further run has a single group. Where a layer was calculated in two cells, and its lone fragment binds more strongly in the wider one than in the narrower, that gain is left out, as is any smaller repulsion."}, "checks_against_measurements": ["This model missed our pass mark against published processes (70% of each outcome right, and temperatures within 50 K, better than guessing their median and 75% in order). So did an earlier version, whose cases guided its changes. It ran at its own doses, on flat faces, and is fitted to no case, but wasn't built blind to any. Growth counted, self-limited or not, at any temperature that the paper tried, unless one foreign solid stayed favoured. The figures are rev-vdW-DF2's. Its new cases are too few for a pass. Of 6 processes that grew the metal, it grew it in 3, but all of those are just old cases with one more dose. In 6 that grew an oxide or a nitride, it grew no metal, but nothing else either. For 7 precursors, its temperatures of decomposition were a mean 219 K from the published ones (42% of the absolute temperature; +162 K with its sign), or 120 K (23%; +40 K) if their carbon can become graphite, against 85 K for guessing their median. Many of the published ones are only upper bounds, and one is disputed. On the old cases, which are no test of the changes, it grew the metal in 19 of the 24 that did (RPBE in 4, and rev-vdW-DF2 in 2 if every adsorbate crowds every other), and wrongly in 3 of the 11 that didn't. It was off by 78 K (16%; +58 K) in 18 lowest reported temperatures of growth, against 47 K for guessing, and by 267 K (50%; +255 K) in 8 of decomposition, or 126 K (24%; +37 K) with graphite, against 86 K. Temperatures outside 50 to 650 °C count as those ends, and without graphite 9 of the 15 precursors didn't decompose below 650 °C. Most of the processes that grew the metal burn the ligands of Ru, Rh or Ir, and none confirms the model's growth from a chloride, or of a silicide or an aluminide.", "The model also missed our pass mark on published processes for Co, Cu, Ni, Pt, W and four nitrides, with no silicide or aluminide among them. They were listed beforehand, but the model was then changed after runs on closely related cycles, and a few weren't calculated. In rev-vdW-DF2 it grew the metal in 13 of 15 that did (7 if every adsorbate crowds every other, and 4 in RPBE), though two of those were only a Cu precursor's own decomposition. The count stayed at 13 until more of nitrogen's steps were added, which made it 14, but that came after these results had been seen, so the gain is no test. It grew the metal in just 2 of 12 more that had been set aside as poorer tests. It grew a conducting nitride in 2 of 10 that did, and only from 450 °C. Of 28 that gave an oxide, another nitride or nothing, it wrongly grew the conductor in 11 (4 with that crowding), and nothing in 14. With O₂ or O₃ as the only co-reactant, all 12 processes of Co, Cu, Ni and W really gave oxides, but it gave the metal in 7. It was off by a mean 122 K (23% of the absolute temperature; +89 K with its sign) in 11 lowest reported temperatures of growth, most of all on the nitrides, against 79 K for guessing their median. In 11 temperatures of decomposition, many only bounds and none on Cu or Ni, it was off by 264 K (51%; +264 K), or 135 K (26%; +84 K) with graphite, against 66 K. Those figures count as 650 °C the 2 that didn't grow below that, and the 7 that didn't decompose (1 with graphite).", "Against the tabulated enthalpies of 26 whole reactions of 12 precursors (halides, carbonyls and RuO₄), for each molecule of precursor, the mean absolute error was 1.57 eV (47% of the mean size) in rev-vdW-DF2, 1.59 (47%) in r²SCAN+rVV10, 1.94 (57%) in optB88-vdW and 1.76 (52%) in RPBE. Every one was too far uphill in every method, so the methods' spread doesn't show this error. VASP repeated three of them in all but RPBE, and was a further 0.05 to 0.36 eV uphill (2% to 13% of the error). In rev-vdW-DF2, 93 differences between them of over 0.3 eV (5.1 on average) were 15% off, and 95% had the right sign. So rev-vdW-DF2 missed our pass mark (0.5 eV and 15%). For 3 that burn two precursors' ligands, the mean absolute error was 5.53 eV (8.9% of the mean size) in rev-vdW-DF2, 4.46 (7.1%) in r²SCAN+rVV10, 5.67 (9.1%) in optB88-vdW and 4.88 (7.8%) in RPBE. So rev-vdW-DF2 missed our pass mark (the same).", "Against 15 barriers of small molecules on Ru, Rh, Ir and NiAl, derived from measurements (three are those of functionals that match molecular beams, one of them RPBE), the mean absolute error was 0.41 eV (46% of the mean size) in rev-vdW-DF2, 0.50 (55%) in r²SCAN+rVV10, 0.35 (39%) in optB88-vdW and 0.16 (18%) in RPBE. On average rev-vdW-DF2 put the 7 from the gas 0.56 eV (77%) too low, the 5 splittings on the surface 0.29 eV (31%) too low and the 3 recombinations 0.28 eV (22%) too high. In rev-vdW-DF2, 29 differences between them of over 0.2 eV (0.87 on average) were 58% off, and 86% had the right sign. So rev-vdW-DF2 missed our pass mark (0.2 eV and 25%, with differences under 50% off and 85% right in sign). RPBE met it. Trends between faces are barely tested. No measured case had a halogen, a precursor or a large ligand, or was on Mo or a silicide.", "Against 9 binding energies of H, O and small molecules on Ru, Rh and Ir, derived from measurements, the mean absolute error was 0.33 eV (29% of the mean size) in rev-vdW-DF2, 0.49 (43%) in r²SCAN+rVV10, 0.33 (29%) in optB88-vdW and 0.29 (25%) in RPBE. In rev-vdW-DF2, all of them were too strong. RPBE's error is mostly that of NH₃ and two alkanes, which it binds too weakly or not at all. In rev-vdW-DF2, 7 differences between them of over 0.2 eV (0.61 on average) were 25% off, and 100% had the right sign. So rev-vdW-DF2 missed our pass mark (0.2 eV and 25%, with differences under 50% off and 85% right in sign). Trends between faces are barely tested. No measured case had a halogen, a precursor or a large ligand, or was on Mo or a compound."], "this_network": {"fragments": 97, "steps": {"with a saddle": 184, "with no saddle on their lowest proposed path": 2, "with an estimated top": 1}, "layers": 17}, "how_steps_are_given": "Each functional's list is the reaction energy and the barrier (electronic, in eV), and log10 of the rate constant per second at 200, 300 and 400 °C. All are for the bare face, and count from reactants that lie apart, so crowding changes them. A rate is the constant times each reactant's coverage, and a landing's is for one site at its dose's pressure. The bonds and the prefactor are rev-vdW-DF2's, and the prefactor goes with the electronic barrier at 300 °C. The lists of fastest steps rank only scissions, chosen transfers and desorption, and not additions or most other reverse steps, which may be faster.", "cycle": {"simulation": "rev-vdW-DF2's at 125 °C", "outcome": "self-limited growth", "its last cycle's balance for each Cu atom, to two figures, without traces but with side reactions, which an endless supply of gas can make huge": "0.5 [Cu(Me-amd)]2(g) + 130000 O3(g) + 0.33 H2(g) → Cu(s) + 0.57 HMe-amd(g) + 0.26 CH3NC(CH3)NCO(g) + 0.08 CH3NC(CH3)NCH2(g) + 0.15 CO2(g) + 0.095 HCHO(g) + 0.12 HCN(g) + 0.07 NO(g) + 200000 O2(g) + 0.75 H2O(g)", "route": "One closed route along that cycle's net flows, for one unit of Cu. Others run beside it, so its net reaction needn't be the balance. On balance this route takes up no H2.", "net": {"reaction": "1/2 [Cu(Me-amd)]2(g) + 1/4 O3(g) → Cu(s) + 3/4 HMe-amd(g) + 1/4 CH3NC(CH3)NCO(g) + 1/4 O2(g)", "electronic energy, and free energy at 200, 300 and 400 °C with each gas at 1 bar, in eV": {"rev-vdW-DF2": [-1.13, -1.6, -1.7, -1.79], "r²SCAN+rVV10": [-1.37, -1.85, -1.94, -2.04], "optB88-vdW": [-1.08, -1.56, -1.66, -1.75], "RPBE": [-1.18, -1.66, -1.76, -1.85]}, "agreement": "The functionals agree on the sign at 300 °C, where they differ by up to 0.28 eV, or 16% of its mean size.", "by_other_methods": {"about": "Enthalpy at 298 K, partly from measurement. The gases and the solid's free atoms are in each method, in Gaussians, with rev-vdW-DF2's vibrations. The atoms condense by their elements' measured enthalpies of sublimation (CRC Handbook, 2000), and a compound forms from its elements in rev-vdW-DF2. It has no spin–orbit coupling, whose lowering of a heavy atom would put deposition further downhill. No rate or simulation uses it. Against the tabulated enthalpies of 12 reductions of gaseous halides and oxides by H₂, the mean absolute error was 0.46 eV (20% of the mean size) in ωB97M-V, 0.55 (23%) in ωB97M(2) and 0.35 (15%) in CCSD(T). So ωB97M-V missed our pass mark (0.5 eV and 15%). On the 26 reactions by which the slabs' methods were checked, the mean absolute error was 0.72 eV (21% of the mean size) in ωB97M-V, 0.85 (25%) in ωB97M(2) and 0.32 (9.4%) in CCSD(T). On the 3 that burn ligands, the mean absolute error was 1.68 eV (2.7% of the mean size) in ωB97M-V, 1.68 (2.7%) in ωB97M(2) and 0.32 (2.1%) in CCSD(T) (on the 1 that gave a value). No scored case had Rh or Ir.", "enthalpy_at_25_°C_eV": {"CCSD(T)": -0.74, "ωB97M-V": -1.27, "ωB97M(2)": -0.9}}}, "doses": [{"dose": "[Cu(Me-amd)]2", "sum": "1/2 [Cu(Me-amd)]2(g) + 1/4 O* → Cu(s) + 3/4 HMe-amd(g) + 1/4 CH3NC(CH3)NCO(g)", "steps": [{"step": "[Cu(Me-amd)]2(g) → 2 Cu(Me-amd)*", "times": "1/2", "rev-vdW-DF2": [-1.47, 0.0, 3.7, 3.6, 3.6], "r²SCAN+rVV10": [-2.26, 0.0, 3.7, 3.6, 3.6], "optB88-vdW": [-1.63, 0.0, 3.7, 3.6, 3.6], "RPBE": [0.97, 0.97, -12.7, -10.7, -9.3]}, {"step": "Cu(Me-amd)* → Cu* + Me-amd*", "rev-vdW-DF2": [0.08, 0.15, 11.3, 11.5, 11.7], "r²SCAN+rVV10": [0.14, 0.2, 10.7, 11.0, 11.3], "optB88-vdW": [0.07, 0.13, 11.4, 11.6, 11.8], "RPBE": [-0.04, 0.13, 11.5, 11.7, 11.9], "bonds_at_the_saddle": "Cu–N 2.87 Å", "log10_prefactor": 12.8}, {"step": "Me-amd* → CH3NC(CH3)NCH2* + H*", "times": "1/4", "rev-vdW-DF2": [0.62, 1.21, 1.4, 3.4, 4.8], "r²SCAN+rVV10": [0.46, 1.18, 1.7, 3.6, 5.0], "optB88-vdW": [0.7, 1.29, 0.6, 2.7, 4.2], "RPBE": [0.85, 1.39, -0.5, 1.8, 3.4], "bonds_at_the_saddle": "C–H 1.85 Å", "log10_prefactor": 14.0}, {"step": "CH3NC(CH3)NCH2* + O* → CH3NC(CH3)NCH2O*", "times": "1/4", "rev-vdW-DF2": [-0.73, 0.26, 9.6, 10.1, 10.5], "r²SCAN+rVV10": [-0.62, 0.42, 7.8, 8.7, 9.3], "optB88-vdW": [-0.75, 0.19, 10.2, 10.6, 10.9], "RPBE": [-0.84, 0.2, 10.1, 10.6, 10.9], "bonds_at_the_saddle": "C–O 2.30 Å", "log10_prefactor": 12.3}, {"step": "CH3NC(CH3)NCH2O* → CH3NC(CH3)NCHO* + H*", "times": "1/4", "rev-vdW-DF2": [-0.34, 0.81, 5.9, 7.2, 8.1], "r²SCAN+rVV10": [-0.35, 0.88, 5.2, 6.6, 7.6], "optB88-vdW": [-0.32, 0.84, 5.6, 7.0, 7.9], "RPBE": [-0.48, 0.8, 6.1, 7.3, 8.2], "bonds_at_the_saddle": "C–H 1.58 Å", "log10_prefactor": 14.4}, {"step": "CH3NC(CH3)NCHO* → CH3NC(CH3)NCO* + H*", "times": "1/4", "rev-vdW-DF2": [0.73, 1.25, 2.1, 4.2, 5.6], "r²SCAN+rVV10": [0.66, 1.25, 2.2, 4.2, 5.7], "optB88-vdW": [0.81, 1.35, 1.1, 3.3, 4.9], "RPBE": [0.8, 1.33, 1.3, 3.5, 5.1], "bonds_at_the_saddle": "C–H 1.70 Å", "log10_prefactor": 15.2}, {"step": "CH3NC(CH3)NCO* → CH3NC(CH3)NCO(g)", "times": "1/4", "rev-vdW-DF2": [1.22, 1.22, 5.9, 8.0, 9.5], "r²SCAN+rVV10": [1.67, 1.67, 1.1, 4.1, 6.2], "optB88-vdW": [1.26, 1.26, 5.4, 7.7, 9.2], "RPBE": [-0.22, 0.0, 13.0, 13.1, 13.1], "log10_prefactor": 18.7}, {"step": "Me-amd* + H* → HMe-amd*", "times": "3/4", "rev-vdW-DF2": [-0.02, 0.79, 5.1, 6.5, 7.5], "r²SCAN+rVV10": [0.19, 0.92, 3.7, 5.3, 6.5], "optB88-vdW": [-0.05, 0.83, 4.6, 6.1, 7.2], "RPBE": [-0.26, 0.82, 4.7, 6.2, 7.3], "bonds_at_the_saddle": "N–H 1.51 Å", "log10_prefactor": 13.4}, {"step": "HMe-amd* → HMe-amd(g)", "times": "3/4", "rev-vdW-DF2": [1.0, 1.0, 7.5, 9.1, 10.3], "r²SCAN+rVV10": [1.24, 1.24, 4.8, 7.0, 8.4], "optB88-vdW": [1.09, 1.09, 6.5, 8.3, 9.6], "RPBE": [-0.1, 0.0, 13.0, 13.1, 13.1], "log10_prefactor": 17.9}, {"step": "Cu* → Cu(s)", "reaction_energy_eV": {"rev-vdW-DF2": -0.81, "r²SCAN+rVV10": -0.97, "optB88-vdW": -0.76, "RPBE": -0.7}}]}, {"dose": "O3", "sum": "1/4 O3(g) → 1/4 O2(g) + 1/4 O*", "steps": [{"step": "O3(g) → O3*", "times": "1/4", "rev-vdW-DF2": [-2.43, 0.0, 5.1, 5.0, 5.0], "r²SCAN+rVV10": [-3.0, 0.0, 5.1, 5.0, 5.0], "optB88-vdW": [-2.55, 0.0, 5.1, 5.0, 5.0], "RPBE": [-1.52, 0.0, 5.1, 5.0, 5.0]}, {"step": "O3* → O2* + O*, with no saddle by assumption", "times": "1/4", "note": "Many starts of O3* fell apart as they relaxed on the learned potential PET-MAD, so the simulation lets it split and rejoin with no saddle, beside any path that has one. DFT didn't test that.", "reaction_energy_eV": {"rev-vdW-DF2": -1.63, "r²SCAN+rVV10": -1.96, "optB88-vdW": -1.66, "RPBE": -1.41}}, {"step": "O2* → O2(g)", "times": "1/4", "rev-vdW-DF2": [0.99, 0.99, 6.3, 8.0, 9.2], "r²SCAN+rVV10": [1.16, 1.16, 4.5, 6.6, 8.0], "optB88-vdW": [1.06, 1.06, 5.6, 7.4, 8.7], "RPBE": [0.18, 0.18, 13.0, 13.1, 13.1], "log10_prefactor": 16.8}]}]}, "competing_reactions": {"fastest_steps_of_each_reactant_and_ligand": {"Cu(Me-amd)*": [{"step": "Cu(Me-amd)* → Cu* + Me-amd*", "values": "as above"}, {"step": "Cu(Me-amd)* + H* → Cu* + HMe-amd*", "note": "Its top is the highest of several saddles.", "rev-vdW-DF2": [0.05, 0.77, 6.0, 7.3, 8.3], "r²SCAN+rVV10": [0.33, 0.94, 4.1, 5.8, 7.0], "optB88-vdW": [0.02, 0.79, 5.6, 7.1, 8.1], "RPBE": [-0.3, 0.68, 6.8, 8.1, 8.9], "bonds_at_the_saddle": "Cu–N 1.99 Å, N–H 1.57 Å", "log10_prefactor": 14.1}, {"step": "Cu(Me-amd)* + O* → Cu(CH3NC(CH3)NCH2)* + OH*", "rev-vdW-DF2": [0.03, 0.8, 5.9, 7.1, 8.0], "r²SCAN+rVV10": [-0.05, 0.95, 4.2, 5.7, 6.8], "optB88-vdW": [0.13, 0.82, 5.6, 6.9, 7.8], "RPBE": [-0.08, 0.76, 6.3, 7.5, 8.3], "bonds_at_the_saddle": "C–H 1.46 Å, H–O 1.15 Å", "log10_prefactor": 14.1}, {"step": "Cu(Me-amd)* → Cu(Me-amd)(g)", "rev-vdW-DF2": [3.0, 3.0, -11.6, -6.2, -2.5], "r²SCAN+rVV10": [3.62, 3.62, -18.2, -11.6, -7.1], "optB88-vdW": [3.09, 3.09, -12.6, -7.0, -3.2], "RPBE": [1.47, 1.47, 4.7, 7.2, 9.0], "log10_prefactor": 20.2}], "O3*": [{"step": "O3* → O2* + O*", "rev-vdW-DF2": [-1.63, 0.03, 12.7, 12.8, 12.8], "r²SCAN+rVV10": [-1.96, 0.07, 12.4, 12.5, 12.6], "optB88-vdW": [-1.66, 0.03, 12.8, 12.8, 12.8], "RPBE": [-1.41, 0.04, 12.6, 12.7, 12.7], "bonds_at_the_saddle": "O–O 1.64 Å", "log10_prefactor": 13.1}, {"step": "O3* → O3(g)", "rev-vdW-DF2": [2.43, 2.43, -8.5, -4.1, -1.1], "r²SCAN+rVV10": [3.0, 3.0, -14.6, -9.1, -5.3], "optB88-vdW": [2.55, 2.55, -9.8, -5.2, -2.0], "RPBE": [1.52, 1.52, 1.2, 3.9, 5.7], "log10_prefactor": 17.2}], "H2*": [{"step": "H2* → H2(g)", "rev-vdW-DF2": [0.04, 0.04, 11.2, 11.1, 11.0], "r²SCAN+rVV10": [0.05, 0.05, 11.1, 11.1, 11.0], "optB88-vdW": [0.05, 0.05, 11.1, 11.0, 11.0], "RPBE": [-0.02, 0.0, 11.9, 11.6, 11.5], "log10_prefactor": 11.4}, {"step": "H2* → 2 H*", "rev-vdW-DF2": [-0.37, 0.55, 4.8, 5.6, 6.2], "r²SCAN+rVV10": [-0.67, 0.33, 7.1, 7.5, 7.7], "optB88-vdW": [-0.27, 0.67, 3.5, 4.6, 5.3], "RPBE": [-0.19, 0.75, 2.7, 3.9, 4.7], "bonds_at_the_saddle": "H–H 1.00 Å", "log10_prefactor": 10.4}], "Me-amd*": [{"step": "Me-amd* + O* → CH3NC(CH3)NCH2* + OH*", "rev-vdW-DF2": [0.05, 0.86, 4.6, 5.9, 6.9], "r²SCAN+rVV10": [-0.04, 0.98, 3.3, 4.9, 6.0], "optB88-vdW": [0.12, 0.91, 4.1, 5.5, 6.5], "RPBE": [0.27, 0.97, 3.5, 5.0, 6.1], "bonds_at_the_saddle": "C–H 1.45 Å, H–O 1.16 Å", "log10_prefactor": 13.5}, {"step": "Me-amd* → CH3NC(CH3)NCH2* + H*", "values": "as above"}]}, "the_precursor_alone": {"about": "One dose and purge of the precursor on the clean face at 400 °C, in rev-vdW-DF2's simulation.", "gases_given_off_less_taken_up_per_nm2": {"CH3NC(CH3)NCH2(g)": 120000, "[Cu(Me-amd)]2(g)": -120000, "HMe-amd(g)": 120000, "H2(g)": 2400, "CH3CHNCH3(g)": 78, "HCN(g)": 76, "CH3NCCH2(g)": 0.046}, "left_on_each_nm2": {"CN*": 2.0}, "one_of_its_routes": "[Cu(Me-amd)]2(g) → 2 Cu(s) + HMe-amd(g) + CH3NC(CH3)NCH2(g)", "steps": [{"step": "[Cu(Me-amd)]2(g) → 2 Cu(Me-amd)*", "values": "as above"}, {"step": "Cu(Me-amd)* → Cu* + Me-amd*", "times": "2", "values": "as above"}, {"step": "Me-amd* → CH3NC(CH3)NCH2* + H*", "values": "as above"}, {"step": "Me-amd* + H* → HMe-amd*", "values": "as above"}, {"step": "HMe-amd* → HMe-amd(g)", "values": "as above"}, {"step": "CH3NC(CH3)NCH2* → CH3NC(CH3)NCH2(g)", "rev-vdW-DF2": [1.54, 1.54, 2.7, 5.4, 7.3], "r²SCAN+rVV10": [2.03, 2.03, -2.5, 1.1, 3.6], "optB88-vdW": [1.55, 1.55, 2.6, 5.3, 7.2], "RPBE": [0.09, 0.09, 13.0, 13.1, 13.1], "log10_prefactor": 19.0}, {"step": "Cu* → Cu(s)", "times": "2", "values": "as above"}]}, "by_thermodynamics": {"about": "Each reactant's most favourable overall reaction by itself or with the film, whatever its rate, among the calculated solids and this network's gases, by rev-vdW-DF2's free energy at 300 °C.", "[Cu(Me-amd)]2": {"reaction": "[Cu(Me-amd)]2(g) → 2 Cu(s) + 7/2 C(s) + 2 N2(g) + 9/2 CH4(g)", "electronic energy, and free energy at 200, 300 and 400 °C with each gas at 1 bar, in eV": {"rev-vdW-DF2": [-3.66, -7.67, -8.4, -9.12], "r²SCAN+rVV10": [-4.01, -8.01, -8.75, -9.47], "optB88-vdW": [-3.77, -7.77, -8.5, -9.22], "RPBE": [-4.33, -8.33, -9.06, -9.79]}, "agreement": "The functionals agree on the sign at 300 °C, where they differ by up to 0.66 eV, or 8% of its mean size."}, "O3": {"reaction": "6 Cu(s) + O3(g) → 3 Cu2O(s)", "electronic energy, and free energy at 200, 300 and 400 °C with each gas at 1 bar, in eV": {"rev-vdW-DF2": [-5.54, -4.78, -4.64, -4.49], "r²SCAN+rVV10": [-6.23, -5.47, -5.32, -5.18], "optB88-vdW": [-6.18, -5.42, -5.28, -5.13], "RPBE": [-4.46, -3.7, -3.56, -3.41]}, "agreement": "The functionals agree on the sign at 300 °C, where they differ by up to 1.76 eV, or 37% of its mean size."}, "H2": "none"}, "decomposition_in_the_gas": {"method": "Single points in Gaussian bases in our DFT code, on PBE0-D3(BJ) structures, for the single steps that a search with the learned potential OrbMol-v2 found likeliest. Saddles have transition-state theory's rates, and bonds that break without one a ceiling, from rejoining at every collision. The rates are for 10 Pa of the vapour in 100 Pa of N2, and are forward ones alone, so less is lost where the products rejoin. Surfaces, chains and routes of several steps aren't counted, and can be far faster. Against 5 measured rates of silanes' and aluminium alkyls' eliminations at high pressure, the rates were off by a mean factor of 18.1 in ωB97M-V, 19.8 in PBE0-D3(BJ) and 86.0 in r²SCAN-D4. As free-energy barriers, in ωB97M-V, 8 differences between them of over 0.2 eV (0.68 on average) were 29% off, and 100% had the right sign. So ωB97M-V missed our pass mark (tenfold, with differences under 50% off and 85% right in sign). No transition metal's rate was checked, nor the slowing at low pressure. These rates aren't in the simulation.", "[Cu(Me-amd)]2": {"fastest_at_400_°C": "Cu(Me-amd) → CuH + CH3NC(CH3)NCH2", "doubts": ["These are the rates of the route through single Cu(Me-amd) alone, and neither the vapour's rate nor a ceiling on it: at 300 °C it's mostly oligomers, which may decompose far faster by themselves."], "log10 of the calculated channels' forward rate per second at 200, 300 and 400 °C": {"ωB97M-V": [-14.0, -7.5, -3.3], "PBE0-D3(BJ)": [-16.1, -9.0, -4.3], "r²SCAN-D4": [-18.1, -10.8, -6.0], "ωB97M(2)": [-18.1, -10.6, -5.7], "CCSD(T)": [-17.8, -10.3, -5.5]}, "notes_on_the_results": {"doubts": ["The splitting of Cu2(Me-amd)2 isn't counted as decomposition. In ωB97M-V, under 0.1% of the formula units in 10 Pa are single Cu(Me-amd) at 100 °C, and under 0.1% at 400 °C. The total lacks their reactions with each other, and the oligomers' own channels."]}}, "O3": {"fastest_at_400_°C": "O3 → O2 + O", "log10 of a ceiling on the calculated channels' forward rate per second at 200, 300 and 400 °C": {"ωB97M-V": [0.5, 1.8, 2.7], "PBE0-D3(BJ)": [0.5, 1.8, 2.7], "r²SCAN-D4": [-1.4, 0.2, 1.4], "ωB97M(2)": [0.3, 1.6, 2.5], "CCSD(T)": [-1.6, 0.1, 1.3]}}, "H2": {"fastest_at_400_°C": "H2 → 2 H", "log10 of a ceiling on the calculated channels' forward rate per second at 200, 300 and 400 °C": {"ωB97M-V": [-39.8, -31.6, -25.8], "PBE0-D3(BJ)": [-38.0, -30.1, -24.5], "r²SCAN-D4": [-39.4, -31.3, -25.6], "ωB97M(2)": [-39.8, -31.6, -25.8], "CCSD(T)": [-40.2, -31.9, -26.1]}}}}, "simulated_growth": {"about": "Simulated every 25 °C. Growth is the metal's atoms a nm² in the last cycle, and counts from 0.15. It's unlimited, as in chemical vapour deposition, if it's over 30 or if a dose of the precursor by itself still deposits over a quarter as much after 200 to 1,900 s of it, on the shared steps, which lack any traps or routes that this cycle's add. That deposit may then still be changing, by tenfold or more. What one reactant deposits otherwise is named at about that share, and etching is a net loss of the metal. Such rates assume an endless supply of gas. Self-limited growth needn't be saturated, since the cycle may clear the residues that stop a reactant by itself. A window is where growth is self-limited, the metal's share of the deposit is within 9 at.% of the film's, the precursor doesn't go on depositing with its residues, and no foreign solid is named. One is named only if it's favoured at the end of every dose (in unlimited growth, of the precursor's), among the elements and the incomplete set of compounds, nearly all binary, that were calculated. The face also has to hold over one atom a nm² of each of its foreign elements, even if only in whole ligands, so a solid may be favoured within a window too. Of several, the one that gains most for each of its atoms is named, though another may be more stable. All four functionals put every checked deposition from a halide, a carbonyl or RuO4 too far uphill, by about half of its enthalpy's mean size, so a lack of growth, or etching, may be false even where they agree.", "doubt": "As the precursor lands, a ligand already lets go of much of its hold on the metal, so its binding includes that, and its first barriers aren't those of the whole molecule. Whether a search finds such a form is partly chance, and can make similar precursors' binding differ by over 2 eV. The precursor's carbon has no sink in the model's main runs, so any that stays shuts the face, and limits the growth by assumption. A lack of deposition by the precursor alone, or a window's upper end, is therefore no sign that it's stable. In the other limit, if its carbon can also become graphite with no barrier, which may be too easy, the precursor alone first goes on depositing at 125 °C in rev-vdW-DF2. Only bare C atoms and chains become graphite, so any other fragments can jam the face, and delay that by over 100 K. CuO leaves as fast as its vapour pressure in the model allows at 600 to 650 °C in RPBE. That rate is an upper bound, and the pressure can be several powers of ten off, so any etching, onset or end of growth there is unsure. Near or below the simulated amounts of O*, DFT's layers rebuild the face or react, so their saturation is unsure, and a real face may go on reacting. Whether rev-vdW-DF2 has a window rests on which adsorbates are assumed to crowd each other.", "rev-vdW-DF2": {"°C": [100, 150, 200, 250, 300, 350, 400], "Cu in a cycle": [5.8, 18, 200, 3300, 27000, 120000, 240000], "Cu from the precursor alone, with no sink for its carbon": [0.11, 6.2, 170, 2400, 23000, 120000, 240000], "Cu from the precursor alone, if its residues can form solids, and its carbon graphite, with no barrier": [0.11, 6.2, 170, 2400, 23000, 120000, 240000], "C left in broken ligands by its first dose": [0.28, 2.1, 1.2, 0.32, 0.34, 1.1, 2.0], "at_75_°C_where_the_cycles_give_no_growth": {"left_on_each_nm2": {"O*": 9.3, "CuO(Me-amd)*": 2.1}, "most_limiting_step": "The face is still slowly filling with C and N, of which the doses remove less than they bring."}}, "r²SCAN+rVV10": {"outcomes": {"50 °C": "no growth of Cu, with solid CuO favoured", "75 °C": "self-limited growth", "100 to 125 °C": "unlimited growth", "150 to 200 °C": "unlimited growth, with solid C favoured", "225 to 375 °C": "unlimited growth", "400 to 650 °C": "unlimited growth, with solid C favoured"}, "°C": [100, 150, 200, 250, 300, 350, 400], "Cu in a cycle": [5.2, 34, 280, 5900, 40000, 170000, 240000], "Cu from the precursor alone, with no sink for its carbon": [1.7, 37, 81, 1800, 33000, 170000, 240000], "Cu from the precursor alone, if its residues can form solids, and its carbon graphite, with no barrier": [1.7, 37, 81, 1800, 33000, 170000, 240000], "C left in broken ligands by its first dose": [0.32, 1.7, 4.7, 1.5, 1.5, 2.0, 4.1], "at_50_°C_where_the_cycles_give_no_growth": {"left_on_each_nm2": {"O*": 8.8, "H*": 7.0, "CuO(Me-amd)*": 2.1}, "most_limiting_step": "The face is still slowly filling with N, of which the doses remove less than they bring."}}, "optB88-vdW": {"outcomes": {"50 to 75 °C": "no growth of Cu, with solid CuO favoured", "100 to 150 °C": "self-limited growth", "175 to 400 °C": "unlimited growth", "425 to 500 °C": "unlimited growth, with solid C favoured", "525 to 650 °C": "unlimited growth"}, "°C": [100, 150, 200, 250, 300, 350, 400], "Cu in a cycle": [3.9, 9.9, 36, 530, 5900, 37000, 170000], "Cu from the precursor alone, with no sink for its carbon": [0.13, 1.8, 30, 490, 5600, 36000, 160000], "Cu from the precursor alone, if its residues can form solids, and its carbon graphite, with no barrier": [0.13, 1.8, 30, 490, 5600, 36000, 160000], "still_changing_in_the_last_cycle": "200 °C", "C left in broken ligands by its first dose": [0, 0.39, 0.29, 0.1, 0.036, 0.19, 0.43], "at_75_°C_where_the_cycles_give_no_growth": {"left_on_each_nm2": {"O*": 9.9, "CuO(Me-amd)*": 2.1}, "most_limiting_step": "The face is still slowly filling with C and N, of which the doses remove less than they bring."}}, "RPBE": {"outcomes": {"50 to 225 °C": "no growth of Cu, with solid CuO favoured", "250 to 275 °C": "no growth of Cu, with solid Cu2O favoured", "300 to 400 °C": "no growth of Cu", "425 to 650 °C": "unlimited growth"}, "°C": [100, 150, 200, 250, 300, 350, 400], "Cu in a cycle": [0, 0, 0, 0, 0, 0.013, 0.12], "Cu from the precursor alone, with no sink for its carbon": [0, 0, 0, 0, 0, 0.012, 0.12], "Cu from the precursor alone, if its residues can form solids, and its carbon graphite, with no barrier": [0, 0, 0, 0, 0, 0.012, 0.12], "C left in broken ligands by its first dose": [0, 0, 0, 0, 0, 0, 0], "at_400_°C_where_the_cycles_give_no_growth": {"left_on_each_nm2": {}, "most_limiting_step": "Cu(Me-amd)(g) → Cu(Me-amd)*, in the dose and purge of [Cu(Me-amd)]2. Its barrier on the bare face is 0.00 eV. Made ten times faster both ways, it raises the growth a few cycles later from 0.12 to 0.35, the most of 15 tried that pile up no residue. Over the last 20 of 200 more cycles the mean growth is 0.35 with that haste, and 0.12 without."}}, "rev-vdW-DF2, if every adsorbate crowds every other": {"50 to 350 °C": "no growth of Cu, with solid CuO favoured", "375 °C": "unlimited growth", "400 to 525 °C": "unlimited growth, with solid C favoured", "550 to 650 °C": "unlimited growth"}}, "one_simulated_cycle": {"about": "Cycle 100 of rev-vdW-DF2's simulation at 125 °C, on each nm². Only the largest amounts are given.", "doses": [{"dose": "[Cu(Me-amd)]2", "gases_given_off_less_taken_up": {"HMe-amd(g)": 6.8, "[Cu(Me-amd)]2(g)": -6.0, "CH3NC(CH3)NCO(g)": 3.0, "H2O(g)": 1.6, "CH3NC(CH3)NCH2(g)": 0.96, "H2(g)": 0.28, "CO(g)": 0.13}, "left_after_its_purge": {"Me-amd*": 1.0, "CN*": 0.28, "CH3NC(CH3)NC*": 0.22, "N*": 0.17, "CH3NC(CH3)N*": 0.13}}, {"dose": "O3", "gases_given_off_less_taken_up": {"O2(g)": 2400000, "O3(g)": -1600000, "H2O(g)": 2.9, "CO2(g)": 1.6, "HCN(g)": 1.5, "HCHO(g)": 1.1, "NO(g)": 0.84}, "left_after_its_purge": {"O*": 9.8, "CN*": 0.28, "CH3NC(CH3)NC*": 0.22}}, {"dose": "H2", "gases_given_off_less_taken_up": {"H2O(g)": 4.4, "H2(g)": -4.3, "CO2(g)": 0.26, "HCHO(g)": 0.067, "CH3CN(g)": 0.0073, "C2H4(g)": 0.0073}, "left_after_its_purge": {"O*": 4.7, "CN*": 0.28, "N*": 0.17, "CH3NC(CH3)NC*": 0.12}}]}, "simulated_window_up_to_400_°C": {"rev-vdW-DF2": "100 to 125 °C", "r²SCAN+rVV10": "75 °C", "optB88-vdW": "100 to 150 °C", "RPBE": "none", "agreement": "The functionals disagree on whether there is one.", "rev-vdW-DF2, if every adsorbate crowds every other": "none", "what the precursor's own deposition leaves of each window if its carbon can also become graphite with no barrier": {"rev-vdW-DF2": "100 to 125 °C", "r²SCAN+rVV10": "75 °C", "optB88-vdW": "100 to 150 °C"}, "solids_within_a_cycle": "At 125 °C rev-vdW-DF2 favours solid C after [Cu(Me-amd)]2, by 2.08 eV an atom; and CuO after O3, by 0.95 eV an atom; and Cu2O after H2, by 0.03 eV an atom. The model keeps such atoms on top, for another dose to remove, so a real film may be less pure, or that solid."}}